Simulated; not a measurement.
{"formula": "AgNb3O8", "space_group": "Ibam", "property": "point defect", "of": {"defect": "Co on Nb's site", "site": ["Nb", "8j", 0.245, 0.2338, 0]}, "method": {"name": "HSE06 supercell at one k-point, with the atoms held where r²SCAN left them after a search in PBEsol, and corrected for its size", "program": "VASP 6.6.1, with our DFT code for the band gap and the permittivities, and pydefect 0.10.1 for the correction", "known_error": "Twelve levels of V to Ni in five semiconductors, none an oxide or halide, lay 0.2 eV too near the valence band on average and up to 0.75."}, "notes": ["Only the nearest neighbours are listed, so longer bonds may be left out.", "In such a compound of Nb, HSE06's gap may be too wide as well as too narrow, and the levels' depths err with it.", "The remaining notes are on the crystal's structure and ground state.", "The measured crystal that matches it was made under high pressure, and may be only metastable at normal pressure.", "A real form can lie above another if it is made at high pressure or temperature. DFT can also misrank two forms, as r²SCAN puts rutile above anatase, and hcp Co above bcc.", "r²SCAN puts Cu's and Ag's filled d levels too high, so such a compound's gap is typically 0.8 to 1.5 eV too narrow, and can close."], "caution": "Some of these results are doubtful; see the notes after them.", "values": {"host_band_gap_eV": 3.04, "stable_charges": [0, -1, -2, -3], "further_charges_may_be_stable": true, "transition_levels": [{"charges": "0/-1", "above_valence_band_eV": 0.13, "below_conduction_band_eV": 2.91}, {"charges": "-1/-2", "above_valence_band_eV": 0.49, "below_conduction_band_eV": 2.55}, {"charges": "-2/-3", "above_valence_band_eV": 1.59, "below_conduction_band_eV": 1.45}]}, "structure": {"cell": {"a": 7.399, "b": 10.355, "c": 7.049}, "sites": [["Ag", "4a", 0, 0, 0.25], ["Nb", "4b", 0.5, 0, 0.25], ["Nb", "8j", 0.245, 0.2338, 0], ["O", "8j", 0.0125, 0.1682, 0], ["O", "8j", 0.1094, 0.5746, 0], ["O", "16k", 0.1925, 0.3581, 0.1994]], "relaxed_in": "r²SCAN", "starting_structure": "a measured one from the Crystallography Open Database"}, "ground_state": {"method": "r²SCAN", "program": "our DFT code", "energy_above_hull_meV_per_atom": 9, "magnetic_order": "none"}, "notes_on_the_results": {"notes": ["Charges from 0 to −4 were calculated, in a supercell of 96 atoms whose images lie 10.2 Å apart. There, at one k-point, VASP relaxed 25 defect structures with PBEsol, and then, with r²SCAN, the best at each charge that the defect held. A relaxation stops, often at its first step in the second functional, once it is predicted to gain under 4 meV more in the first or 8 meV in the second, and that gain is counted. One that runs out of steps may have up to 50 meV left. The size correction (after Kumagai and Oba) uses a static permittivity of 24 to 75 by axis. Of two sites it is on the one that is lowest at a charge of −2, by 0.83 eV in PBEsol. Its other charges were started only there, and on another site its levels may differ.", "VASP then ran HSE06 on four of the defect's structures and on the perfect cell, with the atoms held. Those are the states that were stable in r²SCAN or might become so, and the hybrid hasn't tested any other charge. The valence-band top is the perfect cell's highest level, moved by r²SCAN's step from its k-point to the true top, and the gap of 3.0 eV is HSE06's by our DFT code.", "As the Fermi level rises through the gap, the defect's charge goes from 0 to −1, then −2, then −3. (0/−1) lies 0.13 eV above the valence-band top and 2.91 eV below the conduction-band bottom. (−1/−2) lies 0.49 eV above the valence-band top and 2.55 eV below the conduction-band bottom. (−2/−3) lies 1.59 eV above the valence-band top and 1.45 eV below the conduction-band bottom. No positive state was found to be stable in the gap.", "Counting from the valence-band top, the study from r²SCAN's energies, in the same gap, has (0/−1) at 0.85 eV; (−1/−2) at 1.17 eV; (−2/−3) at 1.94 eV.", "At a charge of −2, with four unpaired electrons and 80% of the atoms' spin on one Co, it has 5 O at 1.86 to 2.26 Å, where Nb had 5 O at 1.85 to 2.22 Å. At a charge of −3, with three unpaired electrons and 92% of the atoms' spin on one Co, it has 5 O at 1.93 to 2.32 Å, where Nb had 5 O at 1.85 to 2.22 Å. At a charge of −1, with five unpaired electrons and 65% of the atoms' spin on one Co, it has 4 O at 1.82 to 1.87 Å, where Nb had 5 O at 1.85 to 2.22 Å. At a charge of 0, with four unpaired electrons and 64% of the atoms' spin on one Co, it has 5 O at 1.76 to 1.98 Å, where Nb had 5 O at 1.85 to 2.22 Å.", "At a charge of −1, HSE06 leaves a force of 1.5 eV/Å, net of any in the perfect cell, on an atom, so that state might gain up to some tenths of an eV by relaxing.", "Where Co has a partly filled d or f shell, its levels are less sure, since its structures and spins are r²SCAN's, and a hybrid too can misplace such a shell. No run was made at a positive charge, since the search stops where PBEsol shows no level of the defect's own for more holes, so such a state isn't ruled out.", "The remaining notes are on the crystal's structure and ground state.", "The crystal lies 9 meV per atom above another structure of this formula, one built by analogy with a form of AgTa₃O₈, in space group P2_1/c."]}, "run_times": {"this_property": ["Our DFT code, r²SCAN single point (24 atoms, 45 k-points): 9 s on 4 vCPUs (Intel Xeon).", "Our DFT code, HSE06 single point with band energies (24 atoms, 45 k-points, bands at 2 k-points): 2.2 min on 16 vCPUs (Intel Xeon).", "Our DFT code, r²SCAN single point with band energies (24 atoms, 4×4×4 k-mesh, bands at 4 k-points): 19 s on 4 vCPUs (Intel Xeon).", "Our DFT code, r²SCAN DFPT Γ-point phonons, permittivity and Born charges with their ground state (24 atoms, 72 k-points, 192-point k-mesh for the field's response in a reduced basis): 39 min on 16 vCPUs (Intel Xeon).", "pydefect, finite-size charge corrections, 30 runs: 2 to 4 s each on 4 vCPUs (AMD EPYC), summing to 1.7 min.", "Its runs, timed or not, include those on the perfect crystal, and the semilocal search for the defect's structures."]}}